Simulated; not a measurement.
{"formula": "Na3N", "space_group": "Pm-3m", "property": "optical response and colour of a metal", "method": {"name": "r²SCAN+rVV10", "program": "dft", "known_error": "In our tests on 21 metals, its reflectance near 633 nm missed the measured one by 4 percentage points in the median, but by 19 to 28 in copper, TiN and AuAl₂, and in an earlier test by 38 in VN."}, "notes": ["The spectrum is that of independent particles, without local fields or spin–orbit coupling. The free electrons' damping isn't calculated, but taken as 0.1 eV. The transitions between bands are smeared by 0.1 eV, and their lifetimes, which would smooth peaks and dips, are left out.", "A reflectance is a flat surface's at normal incidence, and the colour is that of its mirror reflection in daylight. They and ε are means over polarisations. The film is free-standing and has that mean ε, and the sunlight is AM1.5G. The sphere is far smaller than the wavelength, and a value for a range is a mean over photon energy. The dip is the lowest clear local minimum from 390 to 750 nm, and its place is only rough."], "caution": "Some of these results are doubtful; see the notes after them.", "values": {"unscreened_plasma_energy_of_free_electrons_eV": null, "lowest_plasmon_eV": null, "interband_onset_eV": null, "reflectance_percent": {"450 nm": 39, "550 nm": 17, "633 nm": 19, "650 nm": 20}, "permittivity_at_633_nm": {"ε1": 2.6, "ε2": 3.8}, "dip_in_reflectance": {"wavelength_nm": 570, "reflectance_percent": 16}, "interband_ε2": {"0.5 eV": 8.1, "0.75 eV": 6.8, "1 eV": 6.0, "1.25 eV": 5.2, "1.5 eV": 4.7, "2 eV": 3.6, "3 eV": 5.8, "5 eV": 1.2}, "colour_CIELAB": {"L*": 51, "a*": 11, "b*": -29, "C*": 31}, "sunlight_absorbed_by_an_opaque_piece_percent": 75, "daylight_through_a_10_nm_film_percent": 69, "absorption_of_a_small_sphere_in_water_um2_per_um3": {"400 to 700 nm": 22, "700 to 1350 nm": 9.6}, "mean_interband_ε2_from_800_to_2500_nm": 6.0}, "structure": {"cell": {"a": 4.698}, "sites": [["Na", "3c", 0, 0.5, 0.5], ["N", "1b", 0.5, 0.5, 0.5]], "relaxed_in": "r²SCAN+rVV10", "starting_structure": "a measured one from the Crystallography Open Database"}, "ground_state": {"method": "r²SCAN+rVV10", "program": "dft", "energy_above_hull_meV_per_atom": 260, "magnetic_order": "none"}, "notes_on_the_results": {"notes": ["In this method it is a semimetal, whose few free carriers depend on how the Fermi level is smeared. Their plasma energy comes out about 0.5 eV, which is too rough to count as a value, and the plasmon gets none either.", "Up to 8 eV, the mean ε₂ of the transitions between bands has local peaks of 9.3 at 2.7 eV, 3.9 at 3.9 eV and 1.0 at 6.5 eV. It is already over 1 at 0.3 eV, the lowest energy that is looked at, so no onset is given.", "Between 0.5 and 5 eV, a small sphere of it in water absorbs with its most prominent peak at 3.17 eV, where its cross-section for each volume is 90 μm² per μm³ and ε is −2.1 + 3.1i. The sphere's plasmon needs ε₁ near −3.5 and a small ε₂.", "The remaining notes are on the crystal's structure and ground state.", "The ground state's bands, in r²SCAN+rVV10, touch or overlap only slightly, and that functional can close a real gap."]}, "run_times": {"this_property": ["r²SCAN+rVV10 single point with independent-particle optics (4 atoms, 9×9×9 k-mesh, 47 bands, k·p interpolation between the k-points): 17 s on 4 vCPUs (AMD EPYC)."]}}